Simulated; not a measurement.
{"film": "amorphous In–Zn oxide (In:Zn = 1:5)", "defect": "two H in an oxygen vacancy", "series": "Pairs of H in oxygen vacancies in amorphous In–Zn oxide (In:Zn = 1:5), from site to site", "method": "Plane-wave PAW DFT in our DFT code, at the one k-point (¼, ¼, ¼) and at the film's own fixed lattice. r²SCAN found the structures, with the middle of a smooth cutoff at 330 eV in the searches and then at 540 eV. HSE06, DD-PBE0 and HISS are single points at those structures, at 510 eV. DD-PBE0 has 1/ε∞ = 0.253 of exact exchange, by the film's calculated ε∞, and HISS is a double range-separated hybrid. An even number of electrons was relaxed without spin, and then tested for a lower magnetic state in r²SCAN, but in the hybrids only at saddles with a narrow gap. \"HSE06, relaxed\" is no single point, but has each structure converged again in HSE06. At each charge DFT relaxed starting structures about the site, and for a full shell that stayed there a learned potential proposed more. The lowest form at the site was taken, which needn't be the lowest in the cell. Where hops were searched, it then settled, step by step, into any lower minimum that it reaches with its electrons kept, either over less than 0.2 eV or, if that minimum is no hop away, by a way no higher than its lowest hop. Values are for the settled form unless they say otherwise. At charge 0 only forms with both H on metals were searched, and others may lie lower. At +2, which was searched less widely, the pair is H₂, or one H on metal with a hydroxyl near it. A formation energy has the Fermi level at the conduction edge, counts O from ½O₂ and H from ½H₂ at rest, and has Kumagai and Oba's correction for a charge's images. A level (q/q′) is the Fermi level at which those charges tie. Levels are counted from the same method's conduction edge in the perfect cell, with its atoms at rest, so a negative one is in the gap and a positive one in the band. That edge is at Γ, from a 2×2×2 mesh. Electrons that spread over more than a quarter of the atoms are the band's, and give no value. Atoms' shares and charges, lengths and harmonic wavenumbers are r²SCAN's. A free energy adds the ideal gas and three modes for each atom that comes or goes, and no other change in the film's vibrations or edges. To see whether the glass itself had relaxed, each full shell's form was undone, with any missing O put back in the best of up to 25 holes. A form one hop away wasn't, and may include such a gain. It's the end of one of the lowest few hops, and others may end lower. In, Ga and Zn count as bonded to O within 2.65, 2.35 and 2.5 Å, and to H within 2.45, 2.2 and 2.25. A bond to O is broken or made if it passes that by 0.15 Å on both sides. Coordinates are in Å from the O, the vacant site, the H or the middle of two H.", "film's_making": "The film is modelled by 6 cubic, periodic and stoichiometric cells of 150 atoms, with no surface and no hydrogen of their own. A learned potential cooled each from a melt, at 30 K/ps from 1,900 to 700 K, at no pressure. Most compositions were cooled more slowly, but those like this one then tend to crystallise. 2 more of this film's cells were dropped for beginning to crystallise. r²SCAN relaxed the cells to zero pressure, though a cube keeps a shear stress of about 1 GPa, and aged them: it put a vacancy (neutral, and +2) or a proton at each O, or a hydride beside each metal atom, relaxed, undid that and relaxed again, and kept any form that was over 0.04 eV lower with no O–O or metal–metal bond. A wider search can still find lower ones. A sputtered or ALD film isn't made so, and its structure may differ.", "known_errors": "At 34 sites r²SCAN's search was repeated with twice the effort and another seed. Of their 60 forms, 49 kept their energy within 0.05 eV. Seven came out lower, by up to 0.4 eV (about 30% of r²SCAN's gap), and four higher, by up to 0.75. Forms in five compositions were relaxed again in cells eight times as large, in r²SCAN at the lower cutoff and with no new search. Some bare vacancies then gave their electrons to the band, and fell by 0.4 to 1.5 eV (30% of r²SCAN's gap or more), so the small cell can hold forms that a film wouldn't. They were all three neutral ones whose filled level lay within 0.3 eV of the conduction edge, three of 13 from there to 0.7, and seven of nine at +1 within 0.6, but none of 13 deeper forms. With electrons kept at the defect, 39 levels moved by 0.05 eV (root mean square; 4% of that gap), and 81 formation energies by 0.06, but 20 others, in which more than five atoms move over 0.5 Å, by 0.18 (15%). At the same structures, 16 r²SCAN levels differed in VASP by 0.04 eV, and 40 formation energies by 0.07 (root mean squares; 3 and 5% of the gap). From each method's conduction edge, 29 levels lay on average 0.57 eV higher in r²SCAN than in the RPA with G₀W₀'s edge, and 0.40 higher in HSE06 (19 and 14% of G₀W₀'s gap). DD-PBE0's and HISS's differed from the RPA's by 2 and 5% of it (root mean squares), though their gaps are 17% wider.", "lab_check": "We found no measured thermodynamic level or formation energy of this defect in an amorphous film, so those and their trends with composition are unchecked. HSE06's gap of amorphous InGaZnO₄ is 21% under measured ones, and DD-PBE0's and HISS's are 8 to 9% over.", "cell": {"atoms": "In12 Zn60 O78", "side_Å": 12.24, "film's_density_g/cm³": 5.92}, "site": "cell 2, site 143 (InZn3), an O that was chosen at random, apart from its cell's others", "that_O_in_the_perfect_film": {"its_metals_(and_how_many_O_each_has)": "Zn at 1.96 Å (4 O), Zn at 1.98 Å (4 O), Zn at 2.00 Å (4 O), In at 2.23 Å (5 O)", "Bader_charge_e": -1.28, "electron's_potential_energy_over_the_mean_at_O_eV": -0.1, "atoms_within_3.5_Å_xyz": "O 0.00 0.00 0.00; Zn -0.56 -1.78 -0.60; Zn 1.43 0.68 -1.18; Zn 0.53 0.05 1.93; In -1.77 1.19 0.64; O -1.30 2.06 -1.31; O 1.20 -2.64 -0.39; O -0.58 1.72 2.30; O -1.28 -1.44 -2.34; Zn -1.80 0.49 -2.46; O 2.41 0.21 1.93; O -0.53 -1.20 2.89; Zn 2.83 -1.65 -0.68; O 1.15 0.22 -3.16; O -3.06 -0.35 1.38; O 2.07 2.49 -1.14"}, "cell's_gap_eV": {"r²SCAN": 0.86, "HSE06": 1.95, "DD-PBE0": 2.67, "HISS": 2.81, "HSE06, relaxed": 1.99}, "calculated_static_permittivity_in_the_correction": 12.1, "charges": [{"charge": "+2", "starting_structures": "31, of which 1 went to another place or bonding", "hydrogen_is": "one H on metal and a hydroxyl", "hydrogen": [{"nearest_O_Å": 2.801, "its_metals": "Zn at 1.70 Å (3 O), Zn at 1.98 Å (3 O), In at 2.11 Å (4 O)", "other_H_Å": 3.955, "Bader_charge_e": -0.47}, {"nearest_O_Å": 0.983, "next_O_Å": 2.01, "between_those_O_Å": 2.96, "nearest_O's_metals": "Zn at 2.00 Å (4 O), Zn at 2.07 Å (4 O), In at 2.22 Å (5 O)", "other_H_Å": 3.955, "Bader_charge_e": 0.61}], "from_the_chosen_site_Å": 2.42, "film's_change": {"furthest_move": "Zn by 1.20 Å", "move_over_0.5_Å": "2 Zn", "bonds_broken": "2 Zn–O", "bonds_made": "2 Zn–O"}, "atoms_within_3.5_Å_xyz": "Zn 0.18 1.57 0.40; O -0.83 0.37 1.44; Zn -1.42 -1.09 0.23; H -0.66 1.26 -1.37; H 0.66 -1.26 1.37; O 0.39 -1.96 0.74; Zn -0.84 -0.11 -2.37; O 0.93 -0.94 -2.23; O 2.01 1.77 0.11; Zn 1.70 -2.04 -0.76; O -2.30 -1.19 -1.54; O 1.78 -0.07 2.55; In 3.18 0.19 0.94; Zn -2.84 0.57 1.72; Zn -0.16 -0.08 3.37; O -0.81 3.31 0.52", "H's_wavenumbers_cm⁻¹": [3405, 1355, 1059, 843, 782, 634], "formation_energy_eV": {"r²SCAN": 2.42, "HSE06": 2.66, "DD-PBE0": 3.3, "HISS": 3.6, "HSE06, relaxed": 2.69}, "of_which_the_images'_correction_in_r²SCAN_eV": 0.44, "to_add_for_a_free_energy_eV": {"for its O, against 0.2 bar of O₂": {"100 °C": -0.39}, "for its H, against 0.05 bar of H₂": {"100 °C": 0.73}, "note": "Those two gases can't be in equilibrium together. In H₂, water sets a far lower potential for O, which wasn't calculated."}}, {"charge": "+1", "starting_structures": "2, of which 1 trapped their charge elsewhere in the film and 1 gave electrons to the conduction band", "no_form": "r²SCAN found none here, and the hybrids weren't tried."}, {"charge": "0", "starting_structures": "37", "hydrogen_is": "two H on metals", "hydrogen": [{"nearest_O_Å": 2.663, "its_metals": "Zn at 1.71 Å (3 O), In at 1.94 Å (4 O), Zn at 1.98 Å (3 O)", "other_H_Å": 2.116, "Bader_charge_e": -0.47}, {"nearest_O_Å": 2.452, "its_metals": "Zn at 1.58 Å (3 O), Zn at 1.78 Å (4 O)", "other_H_Å": 2.116, "Bader_charge_e": -0.42}], "from_the_chosen_site_Å": 0.32, "film's_change": {"furthest_move": "Zn by 0.96 Å", "move_over_0.5_Å": "2 Zn", "bonds_broken": "1 Zn–O", "bonds_made": "1 Zn–O"}, "atoms_within_3.5_Å_xyz": "H -0.88 -0.10 0.58; H 0.88 0.10 -0.58; Zn -0.83 -1.48 -0.43; Zn 0.21 0.28 2.18; Zn 2.25 -0.83 0.09; O 0.91 -2.31 -0.11; Zn 1.67 1.05 -1.55; In -2.08 1.40 0.83; O -1.31 -1.12 -2.22; O -1.37 2.22 -1.08; O 2.07 0.34 1.91; Zn -1.91 0.78 -2.35; O -0.77 1.99 2.38; O -0.78 -0.99 3.11; O -2.36 -2.55 0.32", "H's_wavenumbers_cm⁻¹": [1775, 1476, 1059, 867, 711, 492], "formation_energy_eV": {"r²SCAN": 3.63, "HSE06": 3.4, "DD-PBE0": 3.4, "HISS": 3.42, "HSE06, relaxed": 3.4}, "to_add_for_a_free_energy_eV": {"for its O, against 0.2 bar of O₂": {"100 °C": -0.39}, "for its H, against 0.05 bar of H₂": {"100 °C": 0.62}, "note": "Those two gases can't be in equilibrium together. In H₂, water sets a far lower potential for O, which wasn't calculated."}}], "level_(+2/0)_from_the_conduction_edge_eV": {"r²SCAN": 0.6, "HSE06": 0.37, "DD-PBE0": 0.05, "HISS": -0.09, "HSE06, relaxed": 0.35}, "stable_charge_at_the_conduction_edge,_before_any_hop": {"r²SCAN": "+2", "HSE06": "+2", "DD-PBE0": "+2", "HISS": "0", "HSE06, relaxed": "+2"}, "those_methods_agree_on_it": false, "formation_energy_of_this_site's_vacancy_with_no_H,_before_any_settling_elsewhere,_by_charge_eV": {"+2": {"r²SCAN": 3.5, "HSE06": 3.74, "DD-PBE0": 4.39, "HISS": 4.7, "HSE06, relaxed": 3.76}, "0": {"r²SCAN": 3.78, "HSE06": 3.55, "DD-PBE0": 3.57, "HISS": 3.97, "HSE06, relaxed": 3.54}}, "energy_of_filling_it_from_H₂,_for_each_H,_with_electrons_at_the_conduction_edge_eV": {"from charge 0 to 0": {"r²SCAN": -0.07, "HSE06": -0.07, "DD-PBE0": -0.09, "HISS": -0.28, "HSE06, relaxed": -0.07}, "from charge +2 to 0": {"r²SCAN": 0.07, "HSE06": -0.17, "DD-PBE0": -0.5, "HISS": -0.64, "HSE06, relaxed": -0.18}}, "note_on_the_runs": "A run of rough relaxations has up to four, with the time of all and the steps of the longest.", "run_times": ["rough r²SCAN relaxations of a search, in our DFT code, 23 runs (150 to 151 atoms): 43 to 991 s each on 4 vCPUs (AMD EPYC, Intel Xeon).", "relaxations with a learned potential, and not DFT, 2 runs (151 atoms): 6 s each on one shared H100.", "r²SCAN relaxation and single point, in our DFT code, 3 runs (150 to 151 atoms): 249 to 408 s each on 8 vCPUs (Intel Xeon).", "single points in HSE06, DD-PBE0, HISS, with the search for lower states, in our DFT code, 3 runs (150 to 151 atoms): 35 to 47 s each on one H100.", "HSE06 relaxation and single point, in our DFT code, 3 runs (150 to 151 atoms): 21 to 25 s each on one H100.", "r²SCAN force constants by finite differences, in our DFT code, 3 runs (150 to 151 atoms): 214 to 746 s each on 8 vCPUs (AMD EPYC, Intel Xeon).", "the molecule O₂ in each method, in our DFT code (2 atoms): 44 s on one H200.", "the molecule H₂ in each method, in our DFT code (2 atoms): 64 s on one H200.", "single points in r²SCAN, HSE06, DD-PBE0, HISS, with the search for lower states, in our DFT code (150 atoms): 101 s on one H100.", "single points in HSE06, with the search for lower states, in our DFT code (150 atoms): 36 s on one H100."]}